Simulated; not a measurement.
{"formula": "LiScVCl6", "space_group": "P-31c", "property": "magnetic ground state among collinear orders", "method": {"name": "r²SCAN+U (U = 1 eV on V)", "program": "dft", "known_error": "On oxides and halides with a U in our tests, it told rightly whether a magnet has a net moment or is an antiferromagnet in 158 of 184, missed measured ordered moments by 0.3 μB on average, and gave an order to 10 of 11 that really have none. Its competing phases and elements may have used any of our builds. Put on one zero, their energies agreed within 0.13 meV per atom in nine of ten, but about one magnetic run in fifty ended in another state."}, "notes": ["The moments are spins alone, and a site's is that within a sphere whose radius is about 0.4 of its atom's shortest bond.", "This is the lowest state found from seven collinear starts.", "In our tests on five chlorides and bromides, the gap in r²SCAN with a U was up to 1.5 eV too narrow."], "caution": "Some of these results are doubtful; see the notes after them.", "structure": {"cell": {"a": 6.276, "c": 11.693}, "sites": [["Li", "2b", 0, 0, 0], ["Sc", "2c", "1/3", "2/3", 0.25], ["V", "2d", "2/3", "1/3", 0.25], ["Cl", "12i", -0.0004, 0.3447, 0.6292]], "relaxed_in": "r²SCAN+U (U = 1 eV on V)", "starting_structure": "a calculated one from the Alexandria database"}, "values": {"magnetic_order": "ferromagnetic", "kind_of_order_is_decided_in_this_method": false, "net_moment_μB_per_formula_unit": 3.0, "magnetisation_T": 0.18, "site_moments_μB": {"V": 2.48}}, "ground_state": {"method": "r²SCAN+U", "program": "dft", "energy_above_hull_meV_per_atom": 13}, "notes_on_the_results": {"notes": ["The lowest orders that were compared lie within 1 meV per magnetic atom of each other, so in this method the crystal would order only below about 10 K, if at all, unless other pairs of spins couple more strongly.", "The magnetic order is undecided, since the lowest states are too close to rank with confidence. One of them has opposed spins and no net moment, and the values are for another."]}}